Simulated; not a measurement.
{"formula": "TiAl3", "space_group": "I4/mmm", "property": "relaxed structure and ground state", "method": {"name": "BLYP", "program": "dft", "in_general": "The crystal is relaxed with density functional theory in a plane-wave PAW code, using BLYP, a GGA functional, with spin. DFT starts from a learned potential's guess (PET-MAD or PET-OMat) where that lies near the starting structure, and from the starting structure too where the guess goes far. A few collinear magnetic orders are tried wherever a moment survives, and the relaxation keeps the starting symmetry unless such an order lowers it. All this is at 0 K, for perfectly ordered crystals, without zero-point energy, spin–orbit coupling, a Hubbard U or long-range dispersion forces."}, "structure": {"cell": {"a": 3.878, "c": 8.743}, "sites": [["Ti", "2a", 0, 0, 0], ["Al", "2b", 0, 0, 0.5], ["Al", "4d", 0, 0.5, 0.25]], "relaxed_in": "BLYP", "starting_structure": "a calculated one from the Materials Project", "before_relaxation": {"space_group": "I4/mmm", "cell": {"a": 3.822, "c": 8.561}, "sites": [["Ti", "2a", 0, 0, 0], ["Al", "2b", 0, 0, 0.5], ["Al", "4d", 0, 0.5, 0.25]]}}, "values": {"volume_Å3_per_atom": 16.44, "density_g_per_cm3": 3.25, "formation_energy_eV_per_atom": -0.387, "band_gap_eV": 0.0, "magnetic_order": "none"}, "notes_on_the_results": {"notes": ["Relaxed TiAl₃: space group I4/mmm, 4 atoms in the primitive cell, 16.44 Å³ per atom, 3.25 g/cm³", "Neighbours: Ti has 12 Al (4 at 2.74 and 8 at 2.92 Å) [cuboctahedron]. Al1 has 4 Ti at 2.74 Å and 8 Al at 2.92 Å [cuboctahedron]. Al2 has 8 Al (4 at 2.74 and 4 at 2.92 Å) and 4 Ti at 2.92 Å [cuboctahedron]. The shortest Ti–Ti distance is 3.88 Å.", "Formation energy: −0.387 eV per atom, from hcp Ti (space group P6_3/mmc) and fcc Al (space group Fm-3m).", "Magnetism: no moments. No lower state came from starting with parallel or opposed spins.", "Band gap (BLYP): none, so it is a metal. The density of states at the Fermi level, averaged over about 0.1 eV, is 0.45 per eV per atom."]}, "run_times": {"this_calculation": ["BLYP single point, 7 runs: from 3 s (4 atoms, 147 k-points, spin-polarised) to 6 s (8 atoms, 256 k-points, spin-polarised, light settings) on 4 vCPUs (AMD EPYC), summing to 28 s.", "BLYP relaxation, 2 runs (4 atoms): 5 s (600 k-points, 6 steps) and 9 s (3,200 k-points, 5 steps) on 4 vCPUs (AMD EPYC).", "BLYP single point with band energies (4 atoms, 800 k-points, bands at 278 k-points): 5 s on 4 vCPUs (AMD EPYC).", "Together these used 3.1 vCPU-minutes."]}}